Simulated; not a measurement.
{"what": "The least recoil energy that knocks SO off a surface, as in sputtering and in the ion step of plasma atomic layer etching", "surface": "a monolayer of MoS₂, then modified (S replaced by 2 O: 4 in the cell, or 2.9 per nm²)", "kick": "It's given to the group SO, led by its S, along the outward normal. All its atoms get the same velocity, whereas a real collision usually hits one. Of a recoil of the S alone, only 67% would be the motion of the group as a whole, so its threshold could be quite different.", "series": "Other records change the material, its ending, the modifier, its coverage, the kicked atoms or the angle.", "method": "Born–Oppenheimer molecular dynamics in plane-wave PAW DFT, with r²SCAN in VASP, a cutoff of 400 eV and no dipole correction. It has Γ alone, Gaussian smearing of 0.08 eV, whose free energy it follows, and the PAW files Mo, O and S.", "search": "The kicked atoms are given one common velocity, and the rest start still, at 0 K. Velocity Verlet moves them on VASP's forces, with no thermostat and a time step that keeps each move under about 0.1 Å. As bonds stretch, the electrons are solved again from spin-polarised starts, and a lower state is taken. A trial near the threshold then goes back to about where that state became the lower. The energy that it still gains is added to the outward motion of the kicked atoms and their ligands. A trial ends once the leading atom has turned back, or has come clear, with whatever it carries, by 2.5 Å more than the covalent radii's sum and at least 4 Å, or by 0.8 Å less once it's over the whole slab and pulled by under 0.2 eV/Å. One that does neither in 1.6 ps or 700 steps, or that nears the slab's next image, counts as not leaving. One that is clear counts as leaving if it has energy to spare. That is its kinetic energy along the normal, less the binding that remains and the numerical drift of the total energy, of which a hot molecule, or one with atoms that weren't kicked, is charged only its rise's share. The binding comes from the slab and the fragment calculated apart, each neutral and as it stands. Kicks are tried until one that takes it off and one that doesn't lie within 6%. That assumes that a stronger kick never does less, which can fail where the atom runs into others or can take them with it. Where that seemed likely, a weaker kick was tried too.", "limits": "This is one site and one direction, and counts only the first flight. What leaves is taken to be neutral, and the electrons stay in their lowest state that was found. Their total spin is free to change, which a real flight may be too quick for, and would then cost more. There are no vibrations, which would spread the threshold, and no spin–orbit coupling, which would lower it for a heavy open-shell atom. It isn't the ion energy at which sputtering begins, since an ion passes on only part of its energy, and that has to be turned outwards.", "check_against_measurements": "Three thresholds in r²SCAN were checked against electron-beam damage. A threshold's largest part is the energy to free an atom, which was checked by 24 elements' cohesive energies, without zero-point or spin–orbit terms. In r²SCAN those are a mean of 0.36 eV (6%) off, and the differences between elements 0.51 eV (25%), of which 94% have the right sign. The three thresholds meet the marks that were set beforehand, and those differences miss theirs, of 20%. Neither check has a surface of this sort, so it's unchecked.", "slab": "Mo₁₆O₈S₂₈, over 140 Å². The sheet has the bulk crystal's lattice, and hangs free. The modified layer is the lowest, in r²SCAN+rVV10 in our DFT code, of those that learned potentials proposed after 20,182 trial structures. A plasma leaves a layer that is less ordered, and often thicker. Its lattice is r²SCAN+rVV10's, from our DFT code. Its free atoms were relaxed in r²SCAN in VASP, to a largest force of 0.04 eV/Å.", "threshold_in_r²SCAN": {"eV": 2.41, "between_eV": [2.372, 2.449], "found": "as the middle of those two kicks, to within 1.6%", "the_S_leaves_just_above_it_as": "SO₂"}, "the_kicked_atoms": {"about": "In r²SCAN, before the kick. Bonds are judged by distance, up to 1.25 times the covalent radii's sum, but none is counted between a compound's cations, and only one for an H on a non-metal. Bader's charges scatter by about 0.1 e between like atoms.", "kicked_mass_Da": 48.1, "depth_of_the_S_under_the_highest_atom_Å": 0.87, "bonds_to_the_rest_Å": {"S–O": [1.57, 1.7]}, "bonds_within_the_group_Å": {"S–O": [1.43]}, "Bader_charges_e": {"the_kicked_S": 2.47, "the_whole_group": 1.21, "mean_of_the_atoms_that_hold_it": {"O": -1.14}}, "the_slab's_gap_on_these_k_points_eV": 0.48, "the_slab's_moment_μB": 0.0}, "frozen_removal_energy": {"about": "The energy to take the kicked atoms far away with every atom frozen, theirs and the slab's, as single points on the r²SCAN structure. The slab and the free atoms are each neutral, and each the lowest that a few starting spins led to. The other methods start from r²SCAN's electronic states, and only rVV10 has long-range dispersion. Nothing relaxes, so it's more than a desorption energy.", "eV": {"r²SCAN": 3.53, "r²SCAN+rVV10": 3.75, "PBEsol": 3.66, "RPBE": 2.49, "HSE06": 4.2}, "the_methods": "agree that it costs energy", "spread_eV": 1.71, "spread_%_of_r²SCAN's": 48.3, "moments_in_r²SCAN_μB": {"free SO": 2, "the slab that is left": 0.0}}, "trials_in_r²SCAN": [{"kick_eV": 1.617, "outcome": "the S turned back", "after_fs": 392, "steps_calculated": 132, "highest_rise_of_the_group's_centre_Å": 2.08, "drift_of_the_total_energy_%_of_the_kick": 10.2}, {"kick_eV": 2.088, "outcome": "the S turned back", "after_fs": 359, "steps_calculated": 121, "highest_rise_of_the_group's_centre_Å": 2.52, "drift_of_the_total_energy_%_of_the_kick": 9.8}, {"kick_eV": 2.372, "outcome": "the S turned back", "after_fs": 206, "steps_calculated": 70, "highest_rise_of_the_group's_centre_Å": 2.41, "drift_of_the_total_energy_%_of_the_kick": 5.3}, {"kick_eV": 2.449, "outcome": "SO₂ leaves", "after_fs": 563, "steps_calculated": 189, "highest_rise_of_the_group's_centre_Å": 4.05, "binding_that_remains_eV": 0.05, "spare_eV": 0.06, "drift_of_the_total_energy_%_of_the_kick": 10.4}, {"kick_eV": 2.528, "outcome": "SO₂ leaves", "after_fs": 419, "steps_calculated": 141, "highest_rise_of_the_group's_centre_Å": 4.05, "binding_that_remains_eV": 0.05, "spare_eV": 0.24, "drift_of_the_total_energy_%_of_the_kick": 8.3}, {"kick_eV": 2.695, "outcome": "SO₂ leaves", "after_fs": 385, "steps_calculated": 130, "highest_rise_of_the_group's_centre_Å": 4.44, "binding_that_remains_eV": -0.02, "spare_eV": 0.47, "drift_of_the_total_energy_%_of_the_kick": 6.9}, {"kick_eV": 3.148, "outcome": "SO₂ leaves", "after_fs": 192, "steps_calculated": 67, "highest_rise_of_the_group's_centre_Å": 3.7, "binding_that_remains_eV": 0.03, "spare_eV": 0.53, "drift_of_the_total_energy_%_of_the_kick": 4.0}, {"kick_eV": 5.246, "outcome": "SO₂ leaves", "after_fs": 132, "steps_calculated": 58, "highest_rise_of_the_group's_centre_Å": 4.25, "kinetic_energy_along_the_normal_eV": 2.59, "binding_that_remains_eV": 0.03, "spare_eV": 2.45, "drift_of_the_total_energy_%_of_the_kick": 2.6}], "the_slowest_flight_that_left": {"about": "In r²SCAN, after the kick of 2.449 eV. The rise, the kinetic energy and the pull are along the normal, for the centre of mass of the kicked atoms with any ligands that hung on them, less any that have broken away. Their moment is that within the PAW spheres, which hold only part of it.", "columns": ["fs", "rise_Å", "kinetic_energy_eV", "the_cell's_potential_energy_eV", "pull_back_eV_per_Å", "moment_μB"], "rows": [[19.81, 0.57, 1.53, 0.71, 1.98, 0.0], [40.81, 1.03, 1.02, 1.11, 1.15, 0.01], [67.81, 1.51, 0.66, 1.43, 0.01, 0.0], [103.81, 2.01, 0.4, 1.68, -0.02, 0.01], [163.81, 2.51, 0.03, 1.75, -0.27, 0.0], [394.8, 3.01, 0.1, 2.16, 0.67, 0.0], [469.8, 3.51, 0.15, 1.9, -0.11, 0.0], [556.8, 4.01, 0.07, 1.82, -0.5, 0.0]], "hardest_pull_eV_per_Å": 2.18, "at_a_rise_of_Å": 0.41, "as_SO₂_comes_clear": {"angle_from_the_normal_deg": 34, "kinetic_energy_of_its_sideways_motion_eV": 0.08, "kinetic_energy_of_its_rotation_and_vibration_eV": 0.1, "kinetic_energy_of_the_slab_eV": 0.5, "largest_move_of_an_atom_of_the_slab_Å": 1.21}}, "tests_of_the_method": {"The frozen removal energy in r²SCAN on a shifted 2×2 mesh": {"eV": 3.5, "difference_eV": -0.04, "difference_%": -1.1}}, "structure": {"about": "In Å, with atoms counted from 0.", "cell": [[12.693, 0.0, 0.0], [-6.346, 10.992, 0.0], [0.0, 0.0, 19.3]], "symbols": ["S", "S", "S", "S", "S", "S", "S", "S", "S", "S", "S", "S", "S", "S", "S", "S", "Mo", "Mo", "Mo", "Mo", "Mo", "Mo", "Mo", "S", "Mo", "Mo", "Mo", "Mo", "Mo", "Mo", "S", "S", "S", "S", "S", "O", "S", "S", "S", "Mo", "S", "S", "Mo", "Mo", "O", "O", "O", "O", "O", "S", "O", "O"], "positions": [[1.613, 0.924, 2.03], [-0.036, 3.614, 1.807], [-1.642, 6.42, 1.818], [-3.148, 9.183, 2.039], [4.782, 0.924, 2.059], [3.188, 3.742, 2.019], [1.548, 6.396, 2.061], [0.088, 9.132, 2.046], [7.929, 0.899, 2.062], [6.333, 3.666, 2.051], [4.775, 6.444, 2.029], [3.212, 9.143, 2.077], [11.13, 0.893, 2.003], [9.488, 3.655, 1.937], [7.919, 6.458, 2.006], [6.351, 9.171, 2.049], [-0.012, 1.904, 3.509], [-1.581, 4.589, 3.397], [-3.121, 7.288, 3.517], [-4.747, 10.087, 3.601], [3.181, 1.886, 3.587], [1.409, 4.548, 3.457], [-1.531, 10.057, 3.599], [-3.112, 9.105, 5.125], [1.712, 10.056, 3.592], [0.012, 12.836, 3.624], [6.357, 7.332, 3.581], [4.771, 10.108, 3.586], [3.202, 12.853, 3.556], [1.615, 15.595, 3.553], [7.913, 11.995, 5.118], [0.009, 14.719, 5.127], [-4.697, 6.421, 5.114], [4.801, 11.986, 5.116], [11.106, 11.914, 5.155], [-1.609, 6.328, 4.547], [1.641, 11.911, 5.139], [3.274, 14.726, 5.078], [6.365, 9.18, 5.192], [-0.112, 7.19, 3.483], [1.279, 6.064, 6.491], [3.099, 3.811, 5.067], [4.069, 7.85, 5.828], [-1.556, 15.692, 3.56], [4.897, 6.402, 4.82], [0.069, 6.588, 7.05], [1.123, 6.114, 4.795], [3.264, 9.352, 4.86], [2.329, 7.233, 6.524], [0.093, 9.027, 5.089], [-0.081, 3.693, 4.547], [4.75, 8.08, 7.362]], "held_atoms": [], "kicked_atoms": [40, 45], "direction_of_the_kick": [0, 0, 1], "moves_of_over_0.2_Å_by_the_end_of_the_trial_at_2.449_eV": {"S 0": [-0.04, -0.01, 0.32], "S 1": [0.02, 0.04, 0.27], "S 2": [0.01, 0.04, 0.27], "S 3": [-0.07, 0.06, 0.3], "S 4": [-0.03, 0.0, 0.28], "S 5": [0.01, -0.02, 0.28], "S 7": [-0.09, 0.04, 0.25], "S 9": [0.0, -0.01, 0.22], "S 10": [0.0, -0.02, 0.24], "S 12": [0.03, 0.02, 0.26], "S 14": [0.02, 0.03, 0.25], "S 15": [-0.01, -0.01, 0.32], "Mo 16": [-0.01, 0.04, 0.29], "Mo 17": [0.0, 0.03, 0.23], "Mo 18": [0.01, 0.05, 0.26], "Mo 19": [-0.07, 0.0, 0.36], "Mo 20": [-0.01, -0.01, 0.28], "Mo 21": [0.01, 0.09, 0.25], "Mo 22": [-0.06, 0.03, 0.29], "S 23": [-0.04, 0.02, 0.31], "Mo 25": [-0.01, 0.01, 0.25], "Mo 26": [-0.05, -0.07, 0.25], "Mo 27": [-0.09, -0.02, 0.22], "Mo 28": [-0.01, 0.0, 0.21], "S 30": [-0.03, 0.02, 0.3], "S 31": [0.07, -0.01, 0.25], "S 32": [0.0, -0.04, 0.21], "S 33": [-0.06, -0.03, 0.24], "S 34": [0.0, 0.03, 0.28], "O 35": [0.03, 0.03, 0.27], "S 36": [0.0, 0.0, 0.22], "S 37": [0.02, 0.0, 0.22], "S 38": [-0.36, -0.19, 0.38], "Mo 39": [0.05, 0.01, 0.24], "S 40": [1.34, 0.69, 4.2], "S 41": [0.0, 0.05, 0.27], "Mo 42": [-0.24, -0.15, 0.03], "Mo 43": [0.02, -0.04, 0.27], "O 44": [0.0, -0.1, 0.26], "O 45": [3.27, -1.09, 3.75], "O 46": [0.22, 0.19, 0.14], "O 48": [-0.94, -0.41, 3.4], "S 49": [0.03, 0.02, 0.24], "O 50": [0.01, 0.07, 0.27], "O 51": [-1.12, -0.44, 0.17]}}, "run_times": ["r²SCAN relaxation in VASP (52 atoms): 2,535 s on 16 vCPUs (AMD EPYC).", "single point in VASP (r²SCAN), 9 runs (49 to 52 atoms): 133 to 1,091 s each on 16 vCPUs (AMD EPYC, Intel Xeon).", "single points of a free atom or molecule in VASP, in several spin states (r²SCAN), 6 runs (2 to 3 atoms): 36 to 73 s each on 16 vCPUs (AMD EPYC, Intel Xeon).", "a leg of a r²SCAN trajectory in VASP, 18 runs (52 atoms): 550 to 4,580 s each on 16 vCPUs (AMD EPYC, Intel Xeon).", "single points in VASP (r²SCAN, r²SCAN+rVV10, PBEsol, RPBE), 2 runs (50 to 52 atoms): 188 to 390 s each on 16 vCPUs (AMD EPYC).", "single points of a free atom or molecule in VASP, in several spin states (r²SCAN, r²SCAN+rVV10, PBEsol, RPBE) (2 atoms): 95 s on 16 vCPUs (AMD EPYC).", "r²SCAN single point in VASP, with Bader's charges by critic2 (52 atoms): 250 s on 16 vCPUs (AMD EPYC).", "single points in VASP (r²SCAN, HSE06), 2 runs (50 to 52 atoms): 350 to 874 s each on 16 vCPUs (AMD EPYC).", "single points of a free atom or molecule in VASP, in several spin states (r²SCAN, HSE06) (2 atoms): 85 s on 16 vCPUs (AMD EPYC)."]}